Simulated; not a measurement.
{"molecule": "InCl2(NC4H8)", "what": "The cross section and rate for the ionisation of dichloro(pyrrolidino)indium by electrons, with its polarisability, in the gas", "formula": "C4H8Cl2InN", "ligands": {"NC4H8": "pyrrolidino"}, "about": "Each species is calculated as one molecule in vacuum, in its lowest form found. Molecules are chosen to fill series, and some have never been made.", "series": ["The ions of MCl2(NC4H8), in the gas", "The ions of InCl2X, in the gas"], "method": {"structure": "The lowest form found of the neutral, a singlet, from starts that the learned potential OrbMol-v2 proposed. It was relaxed in ωB97X-D3(BJ), in PySCF.", "cross_section": "The binary-encounter-Bethe (BEB) model of Kim and Rudd (Phys. Rev. A 50, 3954), a formula with no fitted constant, on the binding and kinetic energies of Hartree–Fock orbitals from PySCF 2.15.1. Those are in def2-TZVP. The level with the largest share (99%) of the orbital that ωB97X-D3(BJ)'s ion lacks is moved to ωB97M-V's vertical ionisation energy, as is any that lies above that, and the others keep Hartree–Fock's energies, which are often too deep. The rates depend strongly on those levels, so they're rougher than the peak. It's the total over all the ions that a collision gives, but leaves out excitation followed by autoionisation. Orbitals of like energies are listed together. Atoms beyond Ne have that basis uncontracted, and SBKJC core potentials, after Huo and Kim (Chem. Phys. Lett. 319, 576). Ionisation from those cores is left out.", "on_G₀W₀'s_levels": "The same sum, on ωB97X-D3(BJ)'s orbitals in that basis, with their binding energies from PySCF's G₀W₀ (density-fitted, by analytic continuation), and with no level moved. Each estimates a band of the photoelectron spectrum, without spin–orbit coupling, though beyond about 20 eV a real band often breaks up into satellites. Levels that DFT puts deeper than 40 eV only keep DFT's energies, and are marked so. A level's make-up is Löwdin's, in the free atoms' orbitals.", "dipole_and_polarisability": "ωB97M-V without its VV10 term, in PySCF, with all electrons in x2c-TZVPPall and diffuse functions. The polarisability is the electronic part alone, from the dipole in small static fields."}, "checks_against_measurements": ["On 13 measured peak cross sections of main-group molecules (etchants, CO2 and halides of Si, Ga, Ge and Sn), BEB on Hartree–Fock's levels is off by a mean of 1.54 Å² (20.6%), and it misses the limits that were set beforehand (20% in values, 50% in their differences, and 85% of those with the right sign). Its mean signed error is -9.8%, and its largest is 3.71 Å². Its differences between related molecules are 38% off, and 10 of the 11 that are clearly not zero have the right sign. On those 13, BEB on G₀W₀'s levels is off by 22.7%, and misses the limits too. On 7 more (alcohols, oxides of nitrogen and C2H2), which are too few to judge, the two are off by 12.5% and 20.6%, or 16.1% and 19.5% with a rough value for SiMe4.", "The rates, and the cross sections away from the peak, aren't checked.", "On 240 measured photoelectron bands up to 20 eV, of 50 small closed-shell molecules with no metal (matched in order), G₀W₀ is off by a mean of 0.24 eV (1.6%) and at most 1.0 eV, which passes the limit of 3% that was set beforehand. On 58 measured first bands of closed shells, many with heavy atoms, G₀W₀ is off by a mean of 0.15 eV (1.3%) and at most 0.5 eV, which passes the limit of 3% that was set beforehand. Radicals' aren't checked.", "On 16 measured polarisabilities (of hydrides, halides, three metallocenes and OsO4), ωB97M-V is off by a mean of 0.31 Å³ (3.6%), which passes the limit of 6% that was set beforehand, as do its trends. It had no case like this one, so this counts as unchecked."], "vertical_ionisation_energy_eV": {"ωB97M-V": 8.48, "PBE0-D3(BJ)": 8.33, "r²SCAN-D4": 8.26, "B2GP-PLYP-D3(BJ)": 8.52, "CCSD(T)": 8.6}, "Hartree–Fock_orbitals_[binding_eV,kinetic_eV,electrons]": [[9.8, 42.2, 2, "moved to the ionisation energy"], [12.1, 35.4, 2], [12.3, 24.3, 4], [12.8, 22.4, 2], [12.8, 30.1, 4], [13.2, 29.5, 2], [13.5, 32.3, 4], [14.5, 37.3, 2], [14.9, 25.2, 2], [15.8, 28.4, 2], [16.3, 29.0, 2], [17.8, 27.5, 2], [18.5, 26.2, 2], [21.7, 37.7, 4], [26.8, 39.6, 2], [27.5, 52.6, 2], [28.1, 61.3, 4], [29.3, 122.4, 4], [29.5, 104.2, 2], [30.3, 73.5, 4], [33.3, 46.4, 2], [98.7, 89.6, 6], [145.9, 59.7, 2], [306.0, 436.0, 8], [423.2, 601.9, 2]], "BEB_cross_section_Å²": {"10 eV": 0.251, "12 eV": 0.579, "15 eV": 2.6, "20 eV": 7.25, "30 eV": 13.9, "50 eV": 19.8, "70 eV": 21.1, "100 eV": 20.7, "200 eV": 16.7, "500 eV": 9.94, "1000 eV": 6.07}, "its_peak": {"eV": 76, "Å²": 21.2}, "BEB_rate_coefficient_for_Maxwellian_electrons_m³_per_s": {"kT = 2 eV": {"value": 4.7e-16, "with_the_methods'_highest_and_lowest_ionisation_energies": [4.5e-16, 5.2e-16]}, "kT = 3 eV": {"value": 3.8e-15, "with_the_methods'_highest_and_lowest_ionisation_energies": [3.7e-15, 4e-15]}, "kT = 5 eV": {"value": 2.6e-14, "with_the_methods'_highest_and_lowest_ionisation_energies": [2.6e-14, 2.6e-14]}, "kT = 10 eV": {"value": 1.4e-13, "with_the_methods'_highest_and_lowest_ionisation_energies": [1.4e-13, 1.4e-13]}}, "on_G₀W₀'s_levels": {"G₀W₀_levels_[binding_eV,kinetic_eV,electrons,make-up]": [[8.8, 43.4, 2, "68% N 2p"], [11.3, 35.3, 2, "64% Cl 3p"], [11.6, 24.7, 4, "98% Cl 3p"], [12.0, 22.8, 2, "86% Cl 3p"], [12.1, 30.9, 2, "39% Cl 3p, 31% C 2p"], [12.1, 31.1, 2, "50% C 2p, 46% H 1s"], [12.4, 32.1, 2, "47% Cl 3p, 39% C 2p"], [12.6, 34.4, 2, "64% C 2p"], [12.7, 30.3, 2, "40% Cl 3p, 40% C 2p"], [13.5, 37.5, 2, "48% C 2p, 25% N 2p"], [14.1, 27.0, 2, "35% C 2p, 29% Cl 3p"], [14.7, 27.9, 2, "34% C 2p, 26% Cl 3p"], [15.2, 30.3, 2, "57% C 2p, 26% H 1s"], [16.3, 27.8, 2, "58% C 2p, 20% H 1s"], [17.1, 27.1, 2, "49% C 2p, 20% H 1s"], [19.4, 40.5, 2, "32% C 2p, 25% H 1s"], [19.5, 37.2, 2, "30% C 2s, 29% H 1s"], [23.4, 44.0, 2, "48% C 2s, 21% H 1s"], [23.8, 58.4, 2, "34% C 2s"], [23.9, 68.7, 2, "45% In 4d, 39% Cl 3s"], [24.3, 78.1, 2, "55% In 4d, 35% Cl 3s"], [25.6, 97.7, 2, "74% In 4d"], [25.6, 120.9, 4, "100% In 4d"], [25.9, 56.0, 2, "49% Cl 3s, 43% In 4d"], [25.9, 59.8, 2, "47% In 4d, 46% Cl 3s"], [28.3, 46.4, 2, "35% N 2s, 31% C 2s"], [86.3, 89.8, 6, "100% In 4p", "DFT's"], [129.4, 60.4, 2, "99% In 4s", "DFT's"], [280.1, 435.5, 8, "99% C 1s", "DFT's"], [392.3, 601.4, 2, "100% N 1s", "DFT's"]], "BEB_cross_section_Å²": {"10 eV": 0.176, "12 eV": 0.632, "15 eV": 3.49, "20 eV": 8.8, "30 eV": 16.3, "50 eV": 22.5, "70 eV": 23.8, "100 eV": 23.2, "200 eV": 18.5, "500 eV": 10.9, "1000 eV": 6.67}, "its_peak": {"eV": 74, "Å²": 23.8}, "BEB_rate_coefficient_for_Maxwellian_electrons_m³_per_s": {"kT = 2 eV": 5.5e-16, "kT = 3 eV": 4.7e-15, "kT = 5 eV": 3.1e-14, "kT = 10 eV": 1.6e-13}, "agreement": "Its first level, at 8.81 eV, is 4% above ωB97M-V's vertical ionisation energy. Its peak is 12% above that on Hartree–Fock's levels, and its rate at kT = 3 eV is 22% above theirs."}, "in_ωB97M-V": {"dipole_moment_D": 3.12, "mean_polarisability_Å³": 17.6}, "atoms_in_ωB97X-D3(BJ)_Å": "In 0.000 0.000 0.000; Cl 0.511 1.880 1.226; Cl -2.091 -0.142 -0.949; C 3.414 -1.544 -1.195; C 2.395 -2.321 -2.068; C 1.189 -2.556 -1.135; N 1.282 -1.501 -0.132; C 2.706 -1.370 0.165; H 4.370 -2.077 -1.089; H 3.637 -0.562 -1.640; H 2.803 -3.267 -2.455; H 2.090 -1.718 -2.937; H 1.280 -3.542 -0.638; H 0.220 -2.540 -1.657; H 3.009 -2.179 0.857; H 2.933 -0.413 0.660", "run_times": ["ωB97X-D3(BJ) relaxations of a neutral species, with its vibrations, and its single points in four functionals and with spin–orbit coupling, and its ions at that structure, its Hartree–Fock orbitals and its dipole in small fields, in PySCF (16 atoms): 951 s on 8 vCPUs (AMD EPYC).", "ωB97X-D3(BJ) single points of a neutral and its cation, with the neutral's Hartree–Fock orbitals and G0W0 levels, in PySCF (16 atoms): 187 s on 8 vCPUs (AMD EPYC)."]}